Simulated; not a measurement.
{"formula": "URhPO", "space_group": "P4/nmm", "property": "magnetic ground state among collinear orders", "method": {"name": "r²SCAN", "program": "dft", "known_error": "On compounds of Ce, Yb and the actinides in our tests, it told rightly whether a magnet has a net moment or is an antiferromagnet in 29 of 41, and gave moments to 30 of 43 that have no magnetic order. Its competing phases and elements may have used any of our builds. Put on one zero, their energies agreed within 0.13 meV per atom in nine of ten, but about one magnetic run in fifty ended in another state."}, "notes": ["The moments are spins alone, and a site's is that within a sphere whose radius is about 0.4 of its atom's shortest bond.", "The values with spin–orbit coupling rest on a further run, with no atom moved and the spins started along c. All the others leave it out. A small change in an actinide's spin doesn't show that the coupling matters little.", "The polarisation is averaged over about 0.1 eV.", "A partly filled 5f shell has several states in r²SCAN, and a calculation can end in one that is up to 0.1 eV per atom above the lowest, with another gap and another ranking of the magnetic orders. In our tests, r²SCAN's volumes for metals with moments on uranium ran from 4% too small to 7% too large.", "The moments on uranium are the spins alone, without the orbital moment, which opposes the spin and is usually as large or larger. The real moments on uranium, and their order, may be quite different, and in many such metals they vanish.", "DFT can miss strong correlation in the 5f bands of uranium, so the real states at the Fermi level may be quite different.", "r²SCAN can give a metal moments that are too large, or that the real one lacks, and can choose the wrong order."], "caution": "Some of these results are doubtful; see the notes after them.", "structure": {"origin_choice": 2, "cell": {"a": 3.863, "c": 8.261}, "sites": [["U", "2c", 0.25, 0.25, 0.3419], ["Rh", "2a", 0.75, 0.25, 0], ["P", "2c", 0.25, 0.25, 0.8361], ["O", "2b", 0.75, 0.25, 0.5]], "relaxed_in": "r²SCAN", "starting_structure": "a calculated one from the Alexandria database"}, "values": {"magnetic_order": "ferromagnetic", "kind_of_order_is_decided_in_this_method": false, "net_moment_μB_per_formula_unit": 2.28, "magnetisation_T": 0.43, "site_moments_μB": {"U": 1.85, "Rh": 0.05, "O": -0.05}, "spin_polarisation_at_fermi_level_percent": 27, "with_spin_orbit": {"sizes_of_spin_moments_μB": {"U": 1.68}, "net_spin_moment_μB_per_formula_unit": 2.06}, "without_it_on_the_same_k_points": {"sizes_of_spin_moments_μB": {"U": 1.86}, "net_spin_moment_μB_per_formula_unit": 2.29}, "list_of_orders_from_another_structure_or_filling": [{"order": "spins opposed in half of the U–U pairs at 3.75 Å, half at 3.86 Å and half at 6.23 Å", "energy_meV_per_magnetic_atom": -87}, {"order": "spins opposed in half of the U–U pairs at 3.75 Å, 3/4 at 3.86 Å and half at 6.23 Å", "energy_meV_per_magnetic_atom": -84}, {"order": "spins opposed in 1/4 of the U–U pairs at 3.75 Å, half at 3.86 Å and 1/4 at 6.23 Å", "energy_meV_per_magnetic_atom": -76}, {"order": "spins opposed in 1/4 of the U–U pairs at 3.75 Å, half at 3.86 Å and 3/4 at 6.23 Å", "energy_meV_per_magnetic_atom": -64}, {"order": "parallel spins", "energy_meV_per_magnetic_atom": 0}, {"order": "spins opposed in all of the U–U pairs at 3.75 Å, none at 3.86 Å and all at 6.23 Å", "energy_meV_per_magnetic_atom": 29}]}, "ground_state": {"method": "r²SCAN", "program": "dft", "energy_above_hull_meV_per_atom": 1}, "notes_on_the_results": {"notes": ["By their coarse meshes of k-points, the list's energies can be several meV off.", "The magnetic order is undecided, since an order that lay near or below parallel spins in rougher runs has no final run on this structure. The values are for the lowest that has one.", "This is the lowest state found from ten collinear starts. The list's distances and energies, per U, are from rougher runs with fewer k-points, on the structure to which parallel spins first relaxed. With the two compared states relaxed and with the full k-points, the best other state (spins opposed in all of the pairs at 3.75 Å, none at 3.86 Å and all at 6.23 Å) lies 7.0 meV per U higher. The list leaves out further states, from −63 up.", "Parallel spins gain 112 meV per U by a distortion that changes the crystal's symmetry, to which an opposed order led. Much of that gain may come from another filling of the f orbitals, and not from the atoms' moves.", "A distortion to a lower symmetry strains the crystal by up to 0.5% and shifts atoms by up to 0.02 Å, which is averaged out in the structure that is given.", "Another order, which lay 13.5 meV per U below parallel spins in the rougher runs, has no final run on this state's structure. So their lead may be smaller.", "The list is from before parallel spins gained 112 meV per U, so its differences hold much of that gain, and aren't couplings of the spins."]}}